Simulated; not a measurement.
{"formula": "BiAlO3", "space_group": "R3c", "property": "point defect", "of": {"defect": "interstitial Al"}, "method": {"name": "HSE06 supercell at one k-point, with the atoms held where r²SCAN left them after a search in PBEsol, and corrected for its size", "program": "VASP 6.6.1, with our DFT code for the band gap and the permittivities, and pydefect 0.10.1 for the correction", "known_error": "This sort of defect wasn't checked systematically, but donors' levels deeper than 0.1 eV were 0.3 eV from measured ones on average, and anion vacancies' 0.5 eV."}, "notes": ["Charges from +3 to −1 were calculated, in a supercell of 80 atoms whose images lie 10.7 Å apart. There, at one mean-value k-point, away from Γ, VASP relaxed twelve defect structures with PBEsol, and then, with r²SCAN, the best at each charge that the defect held. A relaxation stops, often at its first step in the second functional, once it is predicted to gain under 4 meV more in the first or 8 meV in the second, and that gain is counted. One that runs out of steps may have up to 50 meV left. The size correction (after Kumagai and Oba) uses a static permittivity of 30 to 56 by axis.", "Each charge's spin was chosen in PBEsol, at a k-point that splits degenerate levels, so a higher one may be the true one. Only its likeliest places were calculated, so a lower one may have been missed. Only the nearest neighbours are listed, so longer bonds may be left out.", "In such a compound of Bi, HSE06's gap may be too wide as well as too narrow, and the levels' depths err with it.", "The remaining notes are on the crystal's structure and ground state.", "The measured crystal that matches it was made under high pressure, and may be only metastable at normal pressure.", "A real form can lie above another if it is made at high pressure or temperature. DFT can also misrank two forms, as r²SCAN puts rutile above anatase, and hcp Co above bcc.", "With spin–orbit coupling a gap in r²SCAN is usually too narrow, so it needn't be nearer the real one than the gap without."], "caution": "Some of these results are doubtful; see the notes after them.", "values": {"host_band_gap_eV": 4.14, "stable_charges": [3, 1, 0], "transition_levels": [{"charges": "+3/+1", "above_valence_band_eV": 3.49, "below_conduction_band_eV": 0.65}, {"charges": "+1/0", "above_valence_band_eV": 3.52, "below_conduction_band_eV": 0.61}]}, "structure": {"cell": {"a": 5.373, "c": 13.358}, "sites": [["Bi", "6a", 0, 0, 0], ["Al", "6a", 0, 0, 0.2241], ["O", "18b", 0.1352, 0.3445, 0.295]], "relaxed_in": "r²SCAN", "starting_structure": "a measured one from the Crystallography Open Database"}, "ground_state": {"method": "r²SCAN", "program": "our DFT code", "energy_above_hull_meV_per_atom": 53, "magnetic_order": "none"}, "notes_on_the_results": {"notes": ["VASP then ran HSE06 on six of the defect's structures and on the perfect cell, with the atoms held. Those are the states that were stable in r²SCAN or might become so, and the hybrid hasn't tested any other charge. The valence-band top is the perfect cell's highest level, moved by r²SCAN's step from its k-point to the true top, and the gap of 4.1 eV is HSE06's by our DFT code. These values leave out spin–orbit coupling, which narrows the ground state's gap by 0.43 eV.", "As the Fermi level rises through the gap, the defect's charge goes from +3 to +1, then 0. (+3/+1) lies 3.49 eV above the valence-band top and 0.65 eV below the conduction-band bottom. It takes more than one electron at once (negative U), and there the charge +2 lies 0.18 eV higher. (+1/0) lies 3.52 eV above the valence-band top and 0.61 eV below the conduction-band bottom. No negative state was found to be stable in the gap (though the crossing (0/−1) lies only 0.17 eV inside the conduction band).", "Counting from the valence-band top, the study from r²SCAN's energies, in the same gap, has (+3/+2) at 3.37 eV; (+2/0) unsettled at 3.68 eV. That study's energy at a charge of +2 isn't plain r²SCAN's, whose self-interaction tends to spread a carrier. The trapped electron's energy is taken from its orbital, as calculated in the same structure without that carrier. Not all of that study's levels are settled.", "At a charge of +3, it has 4 O at 1.78 to 1.83 Å, and one Bi atom has moved 0.9 Å away from it. At a charge of +1, it has 4 O at 1.81 to 1.86 Å, and 2 Bi atoms have moved 0.7 to 0.9 Å away from it. At a charge of 0, with one unpaired electron and 52% of the atoms' spin on one Bi, it has 4 O at 1.82 to 1.87 Å, and one Bi atom has moved 1.3 Å away from it.", "With self-interaction taken out, the study in r²SCAN traps an electron 0.77 eV from the conduction-band bottom, at a charge of +2. Methods can differ by half an eV or more on such a carrier, even on one structure.", "At a charge of −1 at least one starting structure didn't settle, or rearranged the whole cell, and is left out.", "The remaining notes are on the crystal's structure and ground state.", "Another structure of this formula, one built by analogy with a form of BiGaO₃, in space group Pcca, lies 7 meV per atom below the crystal.", "Without spin–orbit coupling, a wide gap in r²SCAN of an oxide of Bi is typically within about 10% of the measured edge of absorption."]}, "run_times": {"this_property": ["Our DFT code, r²SCAN single point (10 atoms, 108 k-points): 6 s on 4 vCPUs (AMD EPYC).", "Our DFT code, HSE06 single point with band energies (10 atoms, 4×4×4 k-mesh, bands at 1 k-point): 13 s on 16 vCPUs (AMD EPYC).", "Our DFT code, r²SCAN single point with band energies (10 atoms, 196 k-points, bands at 4 k-points): 8 s on 4 vCPUs (AMD EPYC).", "Our DFT code, r²SCAN DFPT Γ-point phonons, permittivity and Born charges with their ground state (10 atoms, 108 k-points, further k-points of its own for the field's response): 13 s on 16 vCPUs (AMD EPYC).", "pydefect, finite-size charge corrections, 24 runs: 2 to 3 s each on 4 vCPUs, summing to 56 s.", "Its runs, timed or not, include those on the perfect crystal, and the semilocal search for the defect's structures."]}}